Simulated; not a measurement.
{"material": "amorphous Si₅₈Al₄₂ oxide", "nominal_atomic_percent": {"Al": 15.05, "O": 64.16, "Si": 20.79}, "how_its_cells_were_made": "The learned potential PET-MAD-S 1.6 cooled 6 melts of about 101 atoms (starting temperature 3700 to 4300 K) at 82 to 95 K/ps, with its pressure corrected to DFT's, to 45% of their starting temperature, and then to 300 K in a few ps. VASP, in r²SCAN+rVV10 without spin, then relaxed each glass's atoms and volume at 0 K. Springs kept the hot anions from pairing. So fast a quench leaves more disorder than a real glass has, and the composition may really crystallise or unmix.", "cell": "Number 6 of 6. One cell's values scatter about the glass's.", "atoms_in_the_cell": {"Al": 16, "O": 66, "Si": 21}, "structure": {"method": "A learned potential's quench, last relaxed in r²SCAN+rVV10 by our DFT code.", "cubic_cell_side_angstrom": 11.031, "positions_angstrom": {"Al": [[8.62, 6.41, 7.52], [5.91, 0.07, 7.16], [0.98, 3.78, 6.38], [2.95, 10.99, 5.6], [7.16, 4.61, 9.57], [2.42, 9.75, 2.85], [3.52, 6.84, 2.04], [10.5, 5.1, 4.68], [7.94, 0.48, 4.6], [9.15, 2.56, 6.28], [9.75, 1.81, 0.69], [6.1, 2.45, 6.01], [10.84, 8.19, 8.44], [9.42, 0.14, 7.5], [1.03, 3.81, 11.03], [3.74, 9.62, 8.25]], "O": [[10.66, 2.72, 10.31], [1.25, 10.46, 5.75], [3.58, 8.78, 9.84], [9.22, 0.84, 5.83], [5.78, 1.85, 7.67], [7.03, 7.65, 3.09], [3.55, 8.38, 7.01], [5.34, 8.03, 5.12], [10.05, 6.73, 8.36], [9.27, 2.09, 7.99], [5.66, 9.7, 8.35], [6.49, 5.72, 4.89], [4.39, 5.74, 9.52], [2.38, 0.3, 2.24], [9.18, 0.31, 0.02], [2.04, 2.61, 0.74], [4.69, 7.25, 0.6], [3.22, 8.62, 1.71], [4.67, 6.45, 3.2], [4.93, 3.35, 5.28], [6.09, 3.31, 9.78], [1.4, 0.25, 10.88], [10.39, 3.54, 5.69], [10.76, 6.48, 3.33], [7.8, 9.29, 9.97], [10.89, 0.53, 8.72], [3.28, 1.33, 4.68], [8.97, 5.78, 5.71], [3.31, 9.54, 4.46], [8.53, 4.39, 3.63], [0.5, 4.25, 3.53], [8.0, 1.81, 3.51], [0.34, 9.13, 9.74], [2.62, 5.76, 7.59], [0.06, 4.84, 0.98], [8.58, 2.99, 1.23], [9.43, 8.51, 2.46], [3.8, 3.48, 8.41], [3.69, 3.41, 3.06], [7.59, 7.84, 7.71], [4.7, 10.3, 0.61], [2.69, 7.05, 5.14], [4.17, 10.86, 6.84], [1.01, 7.97, 6.99], [0.97, 8.86, 2.89], [7.42, 9.76, 1.46], [10.49, 8.51, 4.93], [11.01, 1.41, 1.78], [4.41, 1.25, 9.8], [6.73, 5.77, 10.76], [7.75, 10.59, 7.71], [2.22, 10.52, 8.45], [2.06, 6.05, 2.08], [7.9, 4.96, 8.13], [7.9, 9.92, 4.06], [6.69, 0.58, 10.79], [4.91, 1.92, 1.24], [0.78, 2.97, 7.91], [6.5, 0.78, 5.6], [10.23, 9.56, 7.27], [2.39, 3.6, 5.5], [1.94, 4.73, 9.89], [0.67, 5.58, 6.01], [6.33, 3.65, 2.52], [7.61, 3.42, 5.87], [4.53, 4.68, 0.93]], "Si": [[7.22, 9.19, 8.47], [3.14, 4.91, 8.89], [5.91, 6.97, 4.03], [10.7, 8.14, 3.35], [4.83, 3.39, 1.94], [7.81, 4.86, 5.02], [5.15, 0.77, 0.15], [4.97, 2.51, 8.95], [0.3, 9.24, 6.08], [4.06, 8.85, 0.3], [0.67, 5.33, 2.38], [1.47, 1.17, 1.23], [1.85, 6.6, 6.46], [3.51, 2.92, 4.62], [1.06, 10.56, 9.52], [7.87, 3.15, 2.65], [7.84, 10.49, 0.07], [7.92, 8.98, 2.78], [5.15, 5.8, 10.94], [3.78, 8.26, 5.45], [10.73, 2.19, 8.77]]}}, "density": {"method": "The volume that VASP's r²SCAN+rVV10 gave after the learned potential's quench.", "known_error": "It was 4% from the measured density (root mean square) in 45 oxide glasses and dense films.", "g_per_cm3": 2.57}, "thermal_conductivity": {"method": "Calculated by the harmonic theory of Allen and Feldman, in r²SCAN+rVV10 without spin, by our plane-wave PAW DFT code. That relaxed the cell's atoms again at its volume, to 0.003 eV/Å, and found its force constants by perturbation theory, at 500 eV and Γ. They were interpolated to 4×4×4 wavevectors, with the long-ranged forces of the Born charges. A mode's diffusivity sums its couplings to the others by the heat flux, and we gave that sum's delta function a Gaussian's standard deviation of 1.4 meV, which is four spacings of the lower half of the modes. The modes have Bose–Einstein statistics, and the structure is frozen at every temperature. Anharmonicity, the long free paths of sound waves, any electrons' heat and a film's interfaces are left out.", "known_error": "It usually reads low, and it failed its check on films. For about 55 bulk oxide glasses at room temperature, it gave a median 0.8 of the measured value, and 0.65 to 1.1 for eight in ten. About a quarter of those were measured as diffusivities, which we multiplied by our own heat capacities. For 19 oxide and nitride films the median was 0.8 too, but that range was 0.5 to 1.6, and it predicted the changes between one laboratory's films no better than assuming none. In–Zn and In–Ga–Zn oxides read 0.45 to 0.75, and no oxide of Hf or Zr could be checked. Other temperatures are nearly unchecked, and the cold values can be much lower still, as Si₃N₄'s was at 100 K.", "at_300_k_w_per_m_k": 0.995, "along_x_y_and_z_at_300_k_w_per_m_k": [0.923, 1.03, 1.03], "by_temperature_w_per_m_k": {"100 K": 0.47, "150 K": 0.673, "200 K": 0.816, "250 K": 0.919, "300 K": 0.995, "400 K": 1.1, "500 K": 1.16, "600 K": 1.2}}, "dielectric_response": {"method": "Perturbation theory in r²SCAN+rVV10 by our DFT code, on a shifted 2×2×2 mesh, with the ions' part from the harmonic modes at Γ. One soft mode can dominate that part in a cell.", "known_error": "These weren't themselves checked against measurements. In 356 oxide cells both constants were a median 2% above those of a method in VASP, whose static constant erred by about 25% against measured oxides. That one was 1.6 to 1.8 times too high for five of nine films with much La or Zr, and only 0.4 to 0.6 of the four highest measured constants, those of Nb₂O₅, SrTa₂O₆, LaLuO₃ and a bismuth borate.", "electronic_dielectric_constant": 2.41, "static_dielectric_constant": 5.45, "mean_born_charges_e": {"Al": 2.69, "O": -1.67, "Si": 3.21}}, "run_times": ["r²SCAN+rVV10 relaxation, perturbation theory with a field and Allen–Feldman sums in our DFT code (103 atoms): 398 s on 16 vCPUs (AMD EPYC)."]}